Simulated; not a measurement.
{"formula": "Ba2NiCu3Si2", "space_group": "P3m1", "property": "electric field gradients and quadrupole couplings", "method": {"name": "r²SCAN", "program": "our DFT code", "known_error": "In our tests on 74 crystals, 83 quadrupole couplings of various elements lay typically 10% from the measured ones, and within 25% four times in five, though small ones can be far off."}, "notes": ["The gradients are for atoms at rest. Vzz is the tensor's principal value of largest size. A coupling is the size of eQVzz/h, for the isotope's tabulated quadrupole moment Q (Stone, IAEA, INDC(NDS)-0833, 2021). A site's number counts its element's sites in the structure's order.", "The gradient at Ni is less sure than the known error says. In our repeats of gradients over 0.3 × 10²¹ V/m² that passed our other checks, our DFT code's and VASP's sizes differed by over a quarter at 17 of 48 sites of Ni and 12 of 44 of Ir, against 4% of all others."], "values": {"sites": {"Ba1": {"Vzz_1e21_V_per_m2": -20.1, "asymmetry": 0.0, "isotope": "137Ba", "quadrupole_coupling_size_MHz": 115, "highest_NQR_line_MHz": 57.5}, "Ba2": {"Vzz_1e21_V_per_m2": -19.1, "asymmetry": 0.0, "isotope": "137Ba", "quadrupole_coupling_size_MHz": 109, "highest_NQR_line_MHz": 54.6}, "Ni": {"Vzz_1e21_V_per_m2": 4.83, "asymmetry": 0.0, "isotope": "61Ni", "quadrupole_coupling_size_MHz": 18.9, "highest_NQR_line_MHz": 9.45}, "Cu1": {"Vzz_1e21_V_per_m2": 7.12, "asymmetry": 0.0, "Vzz_axis": "along c", "isotope": "63Cu", "quadrupole_coupling_size_MHz": 37.9, "highest_NQR_line_MHz": 18.9}, "Cu2": {"Vzz_1e21_V_per_m2": 7.97, "asymmetry": 0.0, "Vzz_axis": "along c", "isotope": "63Cu", "quadrupole_coupling_size_MHz": 42.4, "highest_NQR_line_MHz": 21.2}, "Cu3": {"Vzz_1e21_V_per_m2": 6.79, "asymmetry": 0.0, "Vzz_axis": "along c", "isotope": "63Cu", "quadrupole_coupling_size_MHz": 36.1, "highest_NQR_line_MHz": 18.1}, "Si1": {"Vzz_1e21_V_per_m2": 3.54, "asymmetry": 0.0}, "Si2": {"Vzz_1e21_V_per_m2": 1.63, "asymmetry": 0.0}}}, "structure": {"cell": {"a": 4.129, "c": 11.289}, "sites": [["Ba", "1a", 0, 0, 0], ["Ba", "1b", "1/3", "2/3", 0.4917], ["Ni", "1a", 0, 0, 0.2726], ["Cu", "1a", 0, 0, 0.7186], ["Cu", "1b", "1/3", "2/3", 0.2159], ["Cu", "1b", "1/3", "2/3", 0.7751], ["Si", "1c", "2/3", "1/3", 0.2542], ["Si", "1c", "2/3", "1/3", 0.7474]], "relaxed_in": "r²SCAN", "starting_structure": "a calculated one from the Open Quantum Materials Database"}, "ground_state": {"method": "r²SCAN", "program": "our DFT code", "energy_above_hull_meV_per_atom": 17, "magnetic_order": "none"}, "notes_on_the_results": {"notes": ["By Löwdin's projections, Cu1's d orbitals hold 9.74 electrons, and dxy + dx²−y² − (dxz + dyz)/2 − dz² is −0.06, with z along the axis of Vzz; Cu2's d orbitals hold 9.71 electrons, and dxy + dx²−y² − (dxz + dyz)/2 − dz² is −0.06, with z along the axis of Vzz; Cu3's d orbitals hold 9.73 electrons, and dxy + dx²−y² − (dxz + dyz)/2 − dz² is −0.06, with z along the axis of Vzz. These counts move charge from anions to cations, so they compare only between sites with like neighbours, and to about 0.03 electron. A positive imbalance makes Vzz more positive, but uneven p orbitals, which aren't counted, often outweigh it.", "At Ba1, Ba2, Ni, Si1 and Si2, a coarser mesh of k-points may change the gradient by up to a quarter, or by 0.04 × 10²¹ V/m² where it is small."]}, "run_times": {"this_property": ["Our DFT code, r²SCAN single point with electric field gradients, 2 runs (8 atoms): 24 s (1,458 k-points) and 36 s (3,087 k-points) on 16 vCPUs (AMD EPYC).", "Our DFT code, r²SCAN single point (8 atoms, 576 k-points): 42 s on 4 vCPUs (AMD EPYC).", "Together these used 19 vCPU-minutes."]}}